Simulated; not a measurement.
{"formula": "Lu3Al5O12", "space_group": "Ia-3d", "property": "shifts of the vibrations at Γ with pressure", "method": {"name": "harmonic modes at Γ, from force constants by perturbation theory in r²SCAN, in cells with 2% less and more volume, with the shape and atoms relaxed", "program": "The DFT code, with our own scripts for the modes and their slopes", "known_error": "In our tests on 14 insulators without moments, half of 62 measured slopes, all under 10 cm⁻¹ per GPa, were met within 0.4, and nine in ten within 1.1."}, "notes": ["A Grüneisen parameter is −d ln ν/d ln V, and a slope is that times the frequency over the bulk modulus, both at zero pressure and 0 K.", "In our tests, two codes' Grüneisen parameters differed by up to 0.15 for lines above 170 cm⁻¹, and mostly by up to 0.4 for those from 90 to 150, and none under 90 was compared. For a line near 90 cm⁻¹ that pressure softens fast, they were −5.9 and −4.4.", "Polar modes are taken at their transverse frequencies.", "The remaining notes are on the crystal's structure and ground state.", "The gap in r²SCAN is typically 20 to 30% too narrow, by our tests."], "structure": {"cell": {"a": 11.898}, "sites": [["Lu", "24c", 0.125, 0, 0.25], ["Al", "16a", 0, 0, 0], ["Al", "24d", 0.375, 0, 0.25], ["O", "96h", 0.0298, 0.0522, 0.6495]], "relaxed_in": "r²SCAN", "starting_structure": "a calculated one from the Materials Project"}, "values": {"highest_mode_slope_cm-1_per_GPa": 4.7, "highest_mode_gruneisen_parameter": 1.04, "least_gruneisen_parameter_of_modes_from_50_cm-1": 0.62, "modes": [{"frequency_cm-1": 88, "symmetry": "T1u", "allowed_in": "infrared", "gruneisen_parameter": 2.5, "slope_cm-1_per_GPa": 1.1, "kinetic_energy_and_motion": "Lu 92%"}, {"frequency_cm-1": 97, "symmetry": "T2u", "allowed_in": "neither Raman nor infrared", "gruneisen_parameter": 2.6, "slope_cm-1_per_GPa": 1.3, "kinetic_energy_and_motion": "Lu 96%"}, {"frequency_cm-1": 99, "symmetry": "T1g", "allowed_in": "neither Raman nor infrared", "gruneisen_parameter": 2.2, "slope_cm-1_per_GPa": 1.1, "kinetic_energy_and_motion": "Lu 98%"}, {"frequency_cm-1": 100, "symmetry": "T2g", "allowed_in": "Raman", "gruneisen_parameter": 3.6, "slope_cm-1_per_GPa": 1.9, "kinetic_energy_and_motion": "Lu 97%"}, {"frequency_cm-1": 105, "symmetry": "T1g", "allowed_in": "neither Raman nor infrared", "gruneisen_parameter": 2.7, "slope_cm-1_per_GPa": 1.5, "kinetic_energy_and_motion": "Lu 97%"}, {"frequency_cm-1": 120, "symmetry": "T1u", "allowed_in": "infrared", "gruneisen_parameter": 2.1, "slope_cm-1_per_GPa": 1.3, "kinetic_energy_and_motion": "Lu 87%"}, {"frequency_cm-1": 124, "symmetry": "Eg", "allowed_in": "Raman", "gruneisen_parameter": 1.0, "slope_cm-1_per_GPa": 0.6, "kinetic_energy_and_motion": "Lu 86%"}, {"frequency_cm-1": 131, "symmetry": "A2u", "allowed_in": "neither Raman nor infrared", "gruneisen_parameter": 1.4, "slope_cm-1_per_GPa": 0.9, "kinetic_energy_and_motion": "Lu 79%, O 15%"}, {"frequency_cm-1": 133, "symmetry": "A2g", "allowed_in": "neither Raman nor infrared", "gruneisen_parameter": 1.0, "slope_cm-1_per_GPa": 0.7, "kinetic_energy_and_motion": "Lu 91%"}, {"frequency_cm-1": 135, "symmetry": "T2u", "allowed_in": "neither Raman nor infrared", "gruneisen_parameter": 1.7, "slope_cm-1_per_GPa": 1.2, "kinetic_energy_and_motion": "Lu 93%"}, {"frequency_cm-1": 153, "symmetry": "T2g", "allowed_in": "Raman", "gruneisen_parameter": 1.9, "slope_cm-1_per_GPa": 1.5, "kinetic_energy_and_motion": "Lu 96%"}, {"frequency_cm-1": 161, "symmetry": "T1u", "allowed_in": "infrared", "gruneisen_parameter": 1.6, "slope_cm-1_per_GPa": 1.3, "kinetic_energy_and_motion": "Al 41%, O 36%, Lu 23%"}, {"frequency_cm-1": 163, "symmetry": "Eu", "allowed_in": "neither Raman nor infrared", "gruneisen_parameter": 1.1, "slope_cm-1_per_GPa": 1.0, "kinetic_energy_and_motion": "Lu 93%"}, {"frequency_cm-1": 169, "symmetry": "T1g", "allowed_in": "neither Raman nor infrared", "gruneisen_parameter": 1.1, "slope_cm-1_per_GPa": 0.9, "kinetic_energy_and_motion": "Lu 91%"}, {"frequency_cm-1": 200, "symmetry": "T1u", "allowed_in": "infrared", "gruneisen_parameter": 1.98, "slope_cm-1_per_GPa": 2.0, "kinetic_energy_and_motion": "O 46%, Al 41%"}, {"frequency_cm-1": 218, "symmetry": "T2u", "allowed_in": "neither Raman nor infrared", "gruneisen_parameter": 0.97, "slope_cm-1_per_GPa": 1.1, "kinetic_energy_and_motion": "Al 55%, O 42%"}, {"frequency_cm-1": 233, "symmetry": "T2g", "allowed_in": "Raman", "gruneisen_parameter": 1.96, "slope_cm-1_per_GPa": 2.4, "kinetic_energy_and_motion": "O 64%, Al 34%"}, {"frequency_cm-1": 238, "symmetry": "A2u", "allowed_in": "neither Raman nor infrared", "gruneisen_parameter": 1.59, "slope_cm-1_per_GPa": 1.9, "kinetic_energy_and_motion": "O 76%, Lu 18%"}, {"frequency_cm-1": 241, "symmetry": "T1g", "allowed_in": "neither Raman nor infrared", "gruneisen_parameter": 2.03, "slope_cm-1_per_GPa": 2.5, "kinetic_energy_and_motion": "O 57%, Al 36%"}, {"frequency_cm-1": 247, "symmetry": "Eu", "allowed_in": "neither Raman nor infrared", "gruneisen_parameter": 1.07, "slope_cm-1_per_GPa": 1.4, "kinetic_energy_and_motion": "Al 49%, O 48%"}, {"frequency_cm-1": 257, "symmetry": "T2g", "allowed_in": "Raman", "gruneisen_parameter": 1.44, "slope_cm-1_per_GPa": 1.9, "kinetic_energy_and_motion": "O 73%, Al 25%"}, {"frequency_cm-1": 273, "symmetry": "T1u", "allowed_in": "infrared", "gruneisen_parameter": 1.37, "slope_cm-1_per_GPa": 1.9, "kinetic_energy_and_motion": "O 69%, Al 20%"}, {"frequency_cm-1": 277, "symmetry": "T2u", "allowed_in": "neither Raman nor infrared", "gruneisen_parameter": 0.62, "slope_cm-1_per_GPa": 0.9, "kinetic_energy_and_motion": "Al 62%, O 37%"}, {"frequency_cm-1": 279, "symmetry": "T1g", "allowed_in": "neither Raman nor infrared", "gruneisen_parameter": 1.08, "slope_cm-1_per_GPa": 1.6, "kinetic_energy_and_motion": "O 63%, Al 36%"}, {"frequency_cm-1": 289, "symmetry": "T2g", "allowed_in": "Raman", "gruneisen_parameter": 1.52, "slope_cm-1_per_GPa": 2.3, "kinetic_energy_and_motion": "O 75%, Al 25%"}, {"frequency_cm-1": 303, "symmetry": "T1g", "allowed_in": "neither Raman nor infrared", "gruneisen_parameter": 1.72, "slope_cm-1_per_GPa": 2.7, "kinetic_energy_and_motion": "O 87%"}, {"frequency_cm-1": 306, "symmetry": "T2u", "allowed_in": "neither Raman nor infrared", "gruneisen_parameter": 1.43, "slope_cm-1_per_GPa": 2.3, "kinetic_energy_and_motion": "O 75%, Al 24%"}, {"frequency_cm-1": 312, "symmetry": "Eg", "allowed_in": "Raman", "gruneisen_parameter": 1.61, "slope_cm-1_per_GPa": 2.6, "kinetic_energy_and_motion": "O 97%"}, {"frequency_cm-1": 318, "symmetry": "A2g", "allowed_in": "neither Raman nor infrared", "gruneisen_parameter": 1.58, "slope_cm-1_per_GPa": 2.6, "kinetic_energy_and_motion": "O 90%"}, {"frequency_cm-1": 318, "symmetry": "T1u", "allowed_in": "infrared", "gruneisen_parameter": 0.94, "slope_cm-1_per_GPa": 1.6, "kinetic_energy_and_motion": "O 52%, Al 44%"}, {"frequency_cm-1": 324, "symmetry": "A1u", "allowed_in": "neither Raman nor infrared", "gruneisen_parameter": 1.25, "slope_cm-1_per_GPa": 2.1, "kinetic_energy_and_motion": "O 55%, Al 45%"}, {"frequency_cm-1": 327, "symmetry": "Eg", "allowed_in": "Raman", "gruneisen_parameter": 1.59, "slope_cm-1_per_GPa": 2.7, "kinetic_energy_and_motion": "O 75%, Al 16%"}, {"frequency_cm-1": 334, "symmetry": "T2u", "allowed_in": "neither Raman nor infrared", "gruneisen_parameter": 0.99, "slope_cm-1_per_GPa": 1.7, "kinetic_energy_and_motion": "O 55%, Al 44%"}, {"frequency_cm-1": 339, "symmetry": "Eu", "allowed_in": "neither Raman nor infrared", "gruneisen_parameter": 1.22, "slope_cm-1_per_GPa": 2.1, "kinetic_energy_and_motion": "Al 56%, O 43%"}, {"frequency_cm-1": 358, "symmetry": "T2u", "allowed_in": "neither Raman nor infrared", "gruneisen_parameter": 1.64, "slope_cm-1_per_GPa": 3.0, "kinetic_energy_and_motion": "O 65%, Al 34%"}, {"frequency_cm-1": 365, "symmetry": "T1g", "allowed_in": "neither Raman nor infrared", "gruneisen_parameter": 0.97, "slope_cm-1_per_GPa": 1.8, "kinetic_energy_and_motion": "O 83%, Al 17%"}, {"frequency_cm-1": 367, "symmetry": "Eu", "allowed_in": "neither Raman nor infrared", "gruneisen_parameter": 1.24, "slope_cm-1_per_GPa": 2.4, "kinetic_energy_and_motion": "O 88%"}, {"frequency_cm-1": 370, "symmetry": "T1u", "allowed_in": "infrared", "gruneisen_parameter": 1.03, "slope_cm-1_per_GPa": 2.0, "kinetic_energy_and_motion": "O 70%, Al 28%"}, {"frequency_cm-1": 374, "symmetry": "A1g", "allowed_in": "Raman", "gruneisen_parameter": 1.92, "slope_cm-1_per_GPa": 3.7, "kinetic_energy_and_motion": "O 100%"}, {"frequency_cm-1": 374, "symmetry": "T2g", "allowed_in": "Raman", "gruneisen_parameter": 0.97, "slope_cm-1_per_GPa": 1.9, "kinetic_energy_and_motion": "O 52%, Al 48%"}, {"frequency_cm-1": 376, "symmetry": "A2u", "allowed_in": "neither Raman nor infrared", "gruneisen_parameter": 1.03, "slope_cm-1_per_GPa": 2.0, "kinetic_energy_and_motion": "O 92%"}, {"frequency_cm-1": 376, "symmetry": "T2u", "allowed_in": "neither Raman nor infrared", "gruneisen_parameter": 1.61, "slope_cm-1_per_GPa": 3.1, "kinetic_energy_and_motion": "O 74%, Al 25%"}, {"frequency_cm-1": 377, "symmetry": "T1g", "allowed_in": "neither Raman nor infrared", "gruneisen_parameter": 1.01, "slope_cm-1_per_GPa": 2.0, "kinetic_energy_and_motion": "O 94%"}, {"frequency_cm-1": 382, "symmetry": "T1u", "allowed_in": "infrared", "gruneisen_parameter": 1.02, "slope_cm-1_per_GPa": 2.0, "kinetic_energy_and_motion": "O 79%, Al 20%"}, {"frequency_cm-1": 393, "symmetry": "Eg", "allowed_in": "Raman", "gruneisen_parameter": 1.28, "slope_cm-1_per_GPa": 2.6, "kinetic_energy_and_motion": "O 92%"}, {"frequency_cm-1": 393, "symmetry": "T1u", "allowed_in": "infrared", "gruneisen_parameter": 0.82, "slope_cm-1_per_GPa": 1.7, "kinetic_energy_and_motion": "O 55%, Al 45%"}, {"frequency_cm-1": 405, "symmetry": "A1u", "allowed_in": "neither Raman nor infrared", "gruneisen_parameter": 0.92, "slope_cm-1_per_GPa": 1.9, "kinetic_energy_and_motion": "Al 56%, O 44%"}, {"frequency_cm-1": 414, "symmetry": "T2g", "allowed_in": "Raman", "gruneisen_parameter": 1.11, "slope_cm-1_per_GPa": 2.4, "kinetic_energy_and_motion": "O 95%"}, {"frequency_cm-1": 418, "symmetry": "T1g", "allowed_in": "neither Raman nor infrared", "gruneisen_parameter": 1.04, "slope_cm-1_per_GPa": 2.2, "kinetic_energy_and_motion": "O 81%, Al 19%"}, {"frequency_cm-1": 418, "symmetry": "A2g", "allowed_in": "neither Raman nor infrared", "gruneisen_parameter": 0.91, "slope_cm-1_per_GPa": 2.0, "kinetic_energy_and_motion": "O 68%, Al 28%"}, {"frequency_cm-1": 437, "symmetry": "T1u", "allowed_in": "infrared", "gruneisen_parameter": 1.54, "slope_cm-1_per_GPa": 3.5, "kinetic_energy_and_motion": "O 65%, Al 35%; stretches Al–O"}, {"frequency_cm-1": 440, "symmetry": "T2u", "allowed_in": "neither Raman nor infrared", "gruneisen_parameter": 1.38, "slope_cm-1_per_GPa": 3.1, "kinetic_energy_and_motion": "O 55%, Al 45%; stretches Al–O"}, {"frequency_cm-1": 441, "symmetry": "T2g", "allowed_in": "Raman", "gruneisen_parameter": 0.87, "slope_cm-1_per_GPa": 2.0, "kinetic_energy_and_motion": "O 71%, Al 29%"}, {"frequency_cm-1": 445, "symmetry": "Eu", "allowed_in": "neither Raman nor infrared", "gruneisen_parameter": 1.63, "slope_cm-1_per_GPa": 3.7, "kinetic_energy_and_motion": "O 53%, Al 47%; stretches Al–O"}, {"frequency_cm-1": 447, "symmetry": "Eu", "allowed_in": "neither Raman nor infrared", "gruneisen_parameter": 0.98, "slope_cm-1_per_GPa": 2.3, "kinetic_energy_and_motion": "O 62%, Al 38%"}, {"frequency_cm-1": 448, "symmetry": "A1u", "allowed_in": "neither Raman nor infrared", "gruneisen_parameter": 1.39, "slope_cm-1_per_GPa": 3.2, "kinetic_energy_and_motion": "O 71%, Al 29%"}, {"frequency_cm-1": 452, "symmetry": "T1g", "allowed_in": "neither Raman nor infrared", "gruneisen_parameter": 0.96, "slope_cm-1_per_GPa": 2.2, "kinetic_energy_and_motion": "O 93%"}, {"frequency_cm-1": 455, "symmetry": "T1u", "allowed_in": "infrared", "gruneisen_parameter": 0.94, "slope_cm-1_per_GPa": 2.2, "kinetic_energy_and_motion": "Al 68%, O 31%"}, {"frequency_cm-1": 473, "symmetry": "A2u", "allowed_in": "neither Raman nor infrared", "gruneisen_parameter": 1.37, "slope_cm-1_per_GPa": 3.3, "kinetic_energy_and_motion": "Al 81%, O 18%; stretches Al–O"}, {"frequency_cm-1": 475, "symmetry": "T2g", "allowed_in": "Raman", "gruneisen_parameter": 1.07, "slope_cm-1_per_GPa": 2.6, "kinetic_energy_and_motion": "O 92%"}, {"frequency_cm-1": 476, "symmetry": "T1u", "allowed_in": "infrared", "gruneisen_parameter": 1.32, "slope_cm-1_per_GPa": 3.2, "kinetic_energy_and_motion": "O 62%, Al 38%; stretches Al–O"}, {"frequency_cm-1": 480, "symmetry": "T2u", "allowed_in": "neither Raman nor infrared", "gruneisen_parameter": 1.49, "slope_cm-1_per_GPa": 3.7, "kinetic_energy_and_motion": "Al 66%, O 33%; stretches Al–O"}, {"frequency_cm-1": 516, "symmetry": "A2g", "allowed_in": "neither Raman nor infrared", "gruneisen_parameter": 0.78, "slope_cm-1_per_GPa": 2.1, "kinetic_energy_and_motion": "O 68%, Al 32%"}, {"frequency_cm-1": 516, "symmetry": "T1u", "allowed_in": "infrared", "gruneisen_parameter": 1.27, "slope_cm-1_per_GPa": 3.4, "kinetic_energy_and_motion": "Al 61%, O 38%; stretches Al–O"}, {"frequency_cm-1": 518, "symmetry": "T2u", "allowed_in": "neither Raman nor infrared", "gruneisen_parameter": 0.88, "slope_cm-1_per_GPa": 2.4, "kinetic_energy_and_motion": "O 92%"}, {"frequency_cm-1": 522, "symmetry": "Eg", "allowed_in": "Raman", "gruneisen_parameter": 0.74, "slope_cm-1_per_GPa": 2.0, "kinetic_energy_and_motion": "O 90%"}, {"frequency_cm-1": 529, "symmetry": "Eu", "allowed_in": "neither Raman nor infrared", "gruneisen_parameter": 1.04, "slope_cm-1_per_GPa": 2.8, "kinetic_energy_and_motion": "O 83%, Al 16%"}, {"frequency_cm-1": 533, "symmetry": "T1g", "allowed_in": "neither Raman nor infrared", "gruneisen_parameter": 0.93, "slope_cm-1_per_GPa": 2.6, "kinetic_energy_and_motion": "O 95%"}, {"frequency_cm-1": 536, "symmetry": "Eg", "allowed_in": "Raman", "gruneisen_parameter": 0.79, "slope_cm-1_per_GPa": 2.2, "kinetic_energy_and_motion": "O 82%, Al 17%"}, {"frequency_cm-1": 549, "symmetry": "T2g", "allowed_in": "Raman", "gruneisen_parameter": 0.88, "slope_cm-1_per_GPa": 2.5, "kinetic_energy_and_motion": "O 96%"}, {"frequency_cm-1": 565, "symmetry": "A1g", "allowed_in": "Raman", "gruneisen_parameter": 0.87, "slope_cm-1_per_GPa": 2.5, "kinetic_energy_and_motion": "O 100%"}, {"frequency_cm-1": 569, "symmetry": "T1u", "allowed_in": "infrared", "gruneisen_parameter": 0.93, "slope_cm-1_per_GPa": 2.7, "kinetic_energy_and_motion": "O 65%, Al 35%; stretches Al–O"}, {"frequency_cm-1": 573, "symmetry": "T2u", "allowed_in": "neither Raman nor infrared", "gruneisen_parameter": 0.8, "slope_cm-1_per_GPa": 2.4, "kinetic_energy_and_motion": "O 70%, Al 29%"}, {"frequency_cm-1": 586, "symmetry": "T2u", "allowed_in": "neither Raman nor infrared", "gruneisen_parameter": 1.15, "slope_cm-1_per_GPa": 3.5, "kinetic_energy_and_motion": "O 73%, Al 27%; stretches Al–O"}, {"frequency_cm-1": 601, "symmetry": "T2g", "allowed_in": "Raman", "gruneisen_parameter": 0.74, "slope_cm-1_per_GPa": 2.3, "kinetic_energy_and_motion": "O 82%, Al 17%"}, {"frequency_cm-1": 614, "symmetry": "Eu", "allowed_in": "neither Raman nor infrared", "gruneisen_parameter": 0.74, "slope_cm-1_per_GPa": 2.4, "kinetic_energy_and_motion": "O 74%, Al 25%"}, {"frequency_cm-1": 660, "symmetry": "A1u", "allowed_in": "neither Raman nor infrared", "gruneisen_parameter": 1.12, "slope_cm-1_per_GPa": 3.8, "kinetic_energy_and_motion": "O 71%, Al 29%; stretches Al–O"}, {"frequency_cm-1": 702, "symmetry": "T1g", "allowed_in": "neither Raman nor infrared", "gruneisen_parameter": 1.49, "slope_cm-1_per_GPa": 5.4, "kinetic_energy_and_motion": "O 66%, Al 34%; stretches Al–O"}, {"frequency_cm-1": 713, "symmetry": "T1u", "allowed_in": "infrared", "gruneisen_parameter": 1.43, "slope_cm-1_per_GPa": 5.2, "kinetic_energy_and_motion": "O 66%, Al 34%; stretches Al–O"}, {"frequency_cm-1": 715, "symmetry": "T2g", "allowed_in": "Raman", "gruneisen_parameter": 1.46, "slope_cm-1_per_GPa": 5.4, "kinetic_energy_and_motion": "O 66%, Al 34%; stretches Al–O"}, {"frequency_cm-1": 717, "symmetry": "T2u", "allowed_in": "neither Raman nor infrared", "gruneisen_parameter": 1.37, "slope_cm-1_per_GPa": 5.0, "kinetic_energy_and_motion": "O 74%, Al 26%; stretches Al–O"}, {"frequency_cm-1": 726, "symmetry": "Eg", "allowed_in": "Raman", "gruneisen_parameter": 1.08, "slope_cm-1_per_GPa": 4.0, "kinetic_energy_and_motion": "O 100%; stretches Al–O"}, {"frequency_cm-1": 738, "symmetry": "T1g", "allowed_in": "neither Raman nor infrared", "gruneisen_parameter": 1.07, "slope_cm-1_per_GPa": 4.1, "kinetic_energy_and_motion": "O 93%; stretches Al–O"}, {"frequency_cm-1": 742, "symmetry": "T2g", "allowed_in": "Raman", "gruneisen_parameter": 1.38, "slope_cm-1_per_GPa": 5.3, "kinetic_energy_and_motion": "O 60%, Al 40%; stretches Al–O"}, {"frequency_cm-1": 745, "symmetry": "T1u", "allowed_in": "infrared", "gruneisen_parameter": 1.38, "slope_cm-1_per_GPa": 5.3, "kinetic_energy_and_motion": "O 66%, Al 34%; stretches Al–O"}, {"frequency_cm-1": 764, "symmetry": "Eu", "allowed_in": "neither Raman nor infrared", "gruneisen_parameter": 1.07, "slope_cm-1_per_GPa": 4.2, "kinetic_energy_and_motion": "O 85%; stretches Al–O"}, {"frequency_cm-1": 767, "symmetry": "T2u", "allowed_in": "neither Raman nor infrared", "gruneisen_parameter": 1.17, "slope_cm-1_per_GPa": 4.6, "kinetic_energy_and_motion": "O 70%, Al 30%; stretches Al–O"}, {"frequency_cm-1": 776, "symmetry": "A2u", "allowed_in": "neither Raman nor infrared", "gruneisen_parameter": 1.11, "slope_cm-1_per_GPa": 4.4, "kinetic_energy_and_motion": "O 99%; stretches Al–O"}, {"frequency_cm-1": 777, "symmetry": "Eu", "allowed_in": "neither Raman nor infrared", "gruneisen_parameter": 1.3, "slope_cm-1_per_GPa": 5.2, "kinetic_energy_and_motion": "O 61%, Al 39%; stretches Al–O"}, {"frequency_cm-1": 779, "symmetry": "Eg", "allowed_in": "Raman", "gruneisen_parameter": 1.31, "slope_cm-1_per_GPa": 5.3, "kinetic_energy_and_motion": "O 56%, Al 44%; stretches Al–O"}, {"frequency_cm-1": 799, "symmetry": "A1g", "allowed_in": "Raman", "gruneisen_parameter": 1.02, "slope_cm-1_per_GPa": 4.2, "kinetic_energy_and_motion": "O 100%; stretches Al–O"}, {"frequency_cm-1": 801, "symmetry": "T2u", "allowed_in": "neither Raman nor infrared", "gruneisen_parameter": 1.15, "slope_cm-1_per_GPa": 4.8, "kinetic_energy_and_motion": "O 83%, Al 17%; stretches Al–O"}, {"frequency_cm-1": 809, "symmetry": "T1g", "allowed_in": "neither Raman nor infrared", "gruneisen_parameter": 1.15, "slope_cm-1_per_GPa": 4.8, "kinetic_energy_and_motion": "O 80%, Al 20%; stretches Al–O"}, {"frequency_cm-1": 809, "symmetry": "T1u", "allowed_in": "infrared", "gruneisen_parameter": 1.23, "slope_cm-1_per_GPa": 5.1, "kinetic_energy_and_motion": "O 67%, Al 33%; stretches Al–O"}, {"frequency_cm-1": 863, "symmetry": "A2g", "allowed_in": "neither Raman nor infrared", "gruneisen_parameter": 1.12, "slope_cm-1_per_GPa": 5.0, "kinetic_energy_and_motion": "O 69%, Al 30%; stretches Al–O"}, {"frequency_cm-1": 874, "symmetry": "T2g", "allowed_in": "Raman", "gruneisen_parameter": 1.06, "slope_cm-1_per_GPa": 4.8, "kinetic_energy_and_motion": "O 68%, Al 32%; stretches Al–O"}, {"frequency_cm-1": 886, "symmetry": "A1u", "allowed_in": "neither Raman nor infrared", "gruneisen_parameter": 1.04, "slope_cm-1_per_GPa": 4.7, "kinetic_energy_and_motion": "O 60%, Al 40%; stretches Al–O"}], "bulk_modulus_GPa": 194}, "measured": ["Measured: bulk modulus 189 GPa (single crystal, from single-crystal elastic constants)."], "ground_state": {"method": "r²SCAN", "program": "dft", "energy_above_hull_meV_per_atom": 0, "magnetic_order": "none"}, "notes_on_the_results": {"notes": ["A separate calculation of its harmonic spectrum, by frozen waves, found no imaginary mode at its own wavevectors."]}, "run_times": {"this_property": ["r²SCAN relaxation in a fixed cell, 3 runs (80 atoms, 4×4×4 k-mesh): from 27 s (1 step) to 66 s (4 steps) on 16 vCPUs (AMD EPYC), summing to 2.5 min.", "r²SCAN DFPT Γ-point phonons with their ground state, 3 runs (80 atoms, 3×3×3 k-mesh): 5.2 to 6.8 min each on 16 vCPUs (AMD EPYC), summing to 18 min.", "Together these used 5.6 vCPU-hours."]}}